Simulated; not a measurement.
{"formula": "CdSbS2Cl", "space_group": "Pnma", "property": "effective masses", "method": {"name": "r²SCAN without spin–orbit coupling or phonons, as the bare bands' conductivity masses, averaged over each edge's carriers at 300 K", "program": "The DFT code and BoltzTraP2 26.3.1", "known_error": "In our tests against HSE06 with spin–orbit coupling, r²SCAN's mean masses were 8% off for the electrons of 12 semiconductors and 13% off for the holes of nine, which were mostly too light."}, "notes": ["A carrier's mass is the harmonic mean over directions.", "The distance to the next band is the least at one k-point, among the states within 0.1 eV of the edge.", "Spin–orbit coupling on its heavy atoms can change the masses markedly.", "Coordinates of k are in the reciprocal axes of the conventional cell.", "The remaining notes are on the crystal's structure and ground state.", "The gap in r²SCAN is typically 20 to 30% too narrow, by our tests."], "values": {"electron_mass_mₑ": 0.44, "electron_masses_by_direction_mₑ": {"along b": 0.18, "along a": 0.92, "along c": 4.7}, "electron_density_of_states_mass_mₑ": 1.1, "effective_density_of_conduction_states_at_300_K_per_cm3": 3e+19, "conduction_bottom_at": "near k = (0, 0, 0.22)", "distance_to_the_next_conduction_band_eV": 0.0, "hole_mass_mₑ": 2.6, "hole_masses_by_direction_mₑ": {"along b": 2.1, "along c": 2.7, "along a": 3.2}, "hole_density_of_states_mass_mₑ": 4.1, "effective_density_of_valence_states_at_300_K_per_cm3": 2.1e+20, "valence_top_at": "near k = (0.33, 0, 0)", "distance_to_the_next_valence_band_eV": 0.0}, "structure": {"cell": {"a": 9.689, "b": 3.923, "c": 12.589}, "sites": [["Cd", "4c", -0.0029, 0.25, 0.2321], ["Sb", "4c", 0.316, 0.25, 0.9654], ["S", "4c", 0.0516, 0.25, 0.6104], ["S", "4c", 0.2392, 0.25, 0.3324], ["Cl", "4c", 0.431, 0.25, 0.6084]], "relaxed_in": "r²SCAN", "starting_structure": "a measured one from the Crystallography Open Database"}, "ground_state": {"method": "r²SCAN", "program": "dft", "energy_above_hull_meV_per_atom": 0, "magnetic_order": "none"}, "run_times": {"this_property": ["r²SCAN single point with band energies, 6 runs (20 atoms, 20 k-points): from 10 s (bands at 36 k-points) to 44 s (bands at 320 k-points) on 16 vCPUs (AMD EPYC), summing to 3.4 min.", "r²SCAN single point with band energies (20 atoms, 20 k-points, bands at 1 k-point): 15 s on 4 vCPUs (AMD EPYC).", "BoltzTraP2, band interpolation and Boltzmann transport (20 atoms, 7 bands, 654 irreducible k-points): 12 s on 4 vCPUs (AMD EPYC).", "Together these used 55 vCPU-minutes."]}}